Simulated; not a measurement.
{"formula": "Cu2RuO5", "space_group": "P4mm", "property": "shifts of the vibrations at Γ with pressure", "method": {"name": "harmonic modes at Γ, from force constants by displacements in r²SCAN+rVV10, in cells with 2% less and more volume, with the shape and atoms relaxed, in the same magnetic order", "program": "The DFT code, with our own scripts for the modes and their slopes", "known_error": "We haven't tested a magnet's slopes against measurement, but in 14 insulators without moments, half of 62 measured slopes, all under 10 cm⁻¹ per GPa, were met within 0.4."}, "notes": ["A Grüneisen parameter is −d ln ν/d ln V, and a slope is that times the frequency over the bulk modulus, both at zero pressure and 0 K.", "In our tests, two codes' Grüneisen parameters differed by up to 0.15 for lines above 170 cm⁻¹, and mostly by up to 0.4 for those from 90 to 150, and none under 90 was compared. For a line near 90 cm⁻¹ that pressure softens fast, they were −5.9 and −4.4.", "Polar modes are taken at their transverse frequencies.", "The magnetic order lowers the symmetry, and so splits some lines. Their means are given.", "The remaining notes are on the crystal's structure and ground state.", "r²SCAN binds monovalent Cu in oxides too weakly against divalent Cu and the metal, by about 0.1 eV for each Cu atom in our test against measurement. So it makes Cu₂O unstable against CuO and Cu, though the real one is stable.", "Without a U, the gap in r²SCAN+rVV10 of a compound with moments on an open d shell can be several times too narrow.", "r²SCAN+rVV10 can choose the wrong magnetic order, or give one to a crystal that really has none."], "caution": "Some of these results are doubtful; see the notes after them.", "values": {"highest_mode_slope_cm-1_per_GPa": 7.5, "highest_mode_gruneisen_parameter": 0.12, "least_gruneisen_parameter_of_modes_from_50_cm-1": -0.2, "modes": [{"frequency_cm-1": 112, "symmetry": "E", "allowed_in": "Raman and infrared", "gruneisen_parameter": 2.2, "slope_cm-1_per_GPa": 14.8, "kinetic_energy_and_motion": "O 80%; turns RuO₅ groups"}, {"frequency_cm-1": 148, "symmetry": "B1", "allowed_in": "Raman", "gruneisen_parameter": -0.2, "slope_cm-1_per_GPa": -1.9, "kinetic_energy_and_motion": "Cu 100%"}, {"frequency_cm-1": 166, "symmetry": "A1", "allowed_in": "Raman and infrared", "gruneisen_parameter": -0.1, "slope_cm-1_per_GPa": -0.5, "kinetic_energy_and_motion": "Cu 56%, Ru 33%"}, {"frequency_cm-1": 196, "symmetry": "B2", "allowed_in": "Raman", "gruneisen_parameter": 1.11, "slope_cm-1_per_GPa": 13.3, "kinetic_energy_and_motion": "O 100%; bends RuO₅ groups"}, {"frequency_cm-1": 243, "symmetry": "E", "allowed_in": "Raman and infrared", "gruneisen_parameter": 0.23, "slope_cm-1_per_GPa": 3.4, "kinetic_energy_and_motion": "Cu 50%, O 39%"}, {"frequency_cm-1": 278, "symmetry": "E", "allowed_in": "Raman and infrared", "gruneisen_parameter": -0.18, "slope_cm-1_per_GPa": -3.0, "kinetic_energy_and_motion": "O 70%, Cu 26%; bends RuO₅ groups"}, {"frequency_cm-1": 345, "symmetry": "E", "allowed_in": "Raman and infrared", "gruneisen_parameter": 0.15, "slope_cm-1_per_GPa": 3.2, "kinetic_energy_and_motion": "Cu 59%, Ru 21%, O 21%"}, {"frequency_cm-1": 355, "symmetry": "A1", "allowed_in": "Raman and infrared", "gruneisen_parameter": 0.06, "slope_cm-1_per_GPa": 1.2, "kinetic_energy_and_motion": "O 82%, Ru 16%; bends RuO₅ groups"}, {"frequency_cm-1": 442, "symmetry": "A2", "allowed_in": "neither Raman nor infrared", "gruneisen_parameter": 0.41, "slope_cm-1_per_GPa": 11.1, "kinetic_energy_and_motion": "O 100%; turns RuO₅ groups"}, {"frequency_cm-1": 561, "symmetry": "B2", "allowed_in": "Raman", "gruneisen_parameter": 0.05, "slope_cm-1_per_GPa": 1.8, "kinetic_energy_and_motion": "O 100%; stretches Ru–O antisymmetrically"}, {"frequency_cm-1": 618, "symmetry": "E", "allowed_in": "Raman and infrared", "gruneisen_parameter": 0.23, "slope_cm-1_per_GPa": 8.8, "kinetic_energy_and_motion": "O 83%; bends RuO₅ groups"}, {"frequency_cm-1": 644, "symmetry": "B1", "allowed_in": "Raman", "gruneisen_parameter": 0.15, "slope_cm-1_per_GPa": 5.9, "kinetic_energy_and_motion": "O 100%; bends RuO₅ groups"}, {"frequency_cm-1": 666, "symmetry": "E", "allowed_in": "Raman and infrared", "gruneisen_parameter": 0.05, "slope_cm-1_per_GPa": 2.2, "kinetic_energy_and_motion": "O 81%, Ru 18%; stretches Ru–O antisymmetrically"}, {"frequency_cm-1": 707, "symmetry": "A1", "allowed_in": "Raman and infrared", "gruneisen_parameter": 0.01, "slope_cm-1_per_GPa": 0.5, "kinetic_energy_and_motion": "O 95%; stretches Ru–O"}, {"frequency_cm-1": 1003, "symmetry": "A1", "allowed_in": "Raman and infrared", "gruneisen_parameter": 0.12, "slope_cm-1_per_GPa": 7.5, "kinetic_energy_and_motion": "O 86%; stretches Ru–O antisymmetrically"}], "bulk_modulus_GPa": 16, "percent_change_of_axes_for_1_percent_of_volume": {"a": 0.05, "c": 0.9}}, "structure": {"cell": {"a": 5.375, "c": 4.867}, "sites": [["Cu", "2c", 0.5, 0, 0], ["Ru", "1a", 0, 0, 0.1896], ["O", "1a", 0, 0, 0.5296], ["O", "4d", 0.2285, 0.2285, 0.0364]], "relaxed_in": "r²SCAN+rVV10", "starting_structure": "a calculated one from the Alexandria database"}, "ground_state": {"method": "r²SCAN+rVV10", "program": "dft", "energy_above_hull_meV_per_atom": 179, "magnetic_order": "antiferromagnetic"}, "notes_on_the_results": {"notes": ["Those differ slightly, which adds to the error of any difference between the runs, and can by itself fail a check.", "Its harmonic spectrum, by frozen waves, has a mode of 19i cm⁻¹ at R, so the crystal may distort at 0 K, and all of this is for the undistorted structure.", "The remaining notes are on the crystal's structure and ground state.", "The crystal's relaxation began in space group Cm with 8 atoms in the primitive cell, and ended within 0.03 Å of the higher symmetry of space group P4mm."]}, "run_times": {"this_property": ["r²SCAN+rVV10 relaxation in a fixed cell, 11 runs (8 atoms, 250 k-points, spin-polarised): from 27 s (1 step) to 57 s (5 steps) on 16 vCPUs (AMD EPYC), summing to 7.8 min.", "r²SCAN+rVV10 finite-difference Γ-point phonons with their ground state (8 atoms, 160 k-points, spin-polarised): 51 min on 16 vCPUs (AMD EPYC).", "r²SCAN+rVV10 finite-difference Γ-point phonons with their ground state, 2 runs (8 atoms, 160 k-points, spin-polarised): 4.1 to 11 min each on 16 vCPUs.", "Together these used 20 vCPU-hours."]}}